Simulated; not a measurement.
{"formula": "Sr2Sn3O8", "space_group": "C2/m", "property": "relaxed structure and formation energy", "method": {"name": "r²SCAN", "program": "dft", "known_error": "On oxides and halides in our tests, it missed measured formation enthalpies by 0.07 eV per atom and volumes by 1% on average. Its competing phases and elements may have used any of our builds. Put on one zero, their energies agreed within 0.13 meV per atom in nine of ten, but about one magnetic run in fifty ended in another state."}, "notes": ["A learned potential took the relaxation's first steps, and DFT finished it. No distortion of lower symmetry was looked for, except any that an order of spins or orbitals brings, so the crystal may be unstable against one.", "The values with spin–orbit coupling rest on a further run, with no atom moved. All the others leave it out.", "The hull is built from a list of measured and predicted phases of these elements, in the same method. Most of those were relaxed by a learned potential and then loosely by DFT, which in a few left the potential's cell as it was.", "A label such as Sn1 counts that element's sites, in the structure's order.", "The formation energy is relative to fcc Sr (ferromagnetic in r²SCAN, unlike the real metal; the moments lower that metal by about 8 meV per Sr atom), grey Sn and O₂ molecules.", "The gap in r²SCAN is typically 20 to 30% too narrow, by our tests."], "structure": {"cell": {"a": 11.925, "b": 6.432, "c": 5.405, "beta": 110.43}, "sites": [["Sr", "4i", 0.2804, 0, 0.8384], ["Sn", "2a", 0, 0, 0], ["Sn", "4h", 0, 0.2609, 0.5], ["O", "4i", 0.0965, 0, 0.4083], ["O", "4i", 0.3932, 0, 0.5375], ["O", "8j", 0.1012, 0.2183, 0.8915]], "relaxed_in": "r²SCAN", "before_relaxation": {"source": "a guess, made by putting other elements into a structure that a learned potential had relaxed, and scaling its cell", "space_group": "C2/m", "cell": {"a": 12.413, "b": 6.41, "c": 5.422, "beta": 110.01}, "sites": [["Sr", "4i", 0.2823, 0, 0.832], ["Sn", "2a", 0, 0, 0], ["Sn", "4h", 0, 0.2595, 0.5], ["O", "4i", 0.0924, 0, 0.4026], ["O", "4i", 0.3955, 0, 0.52], ["O", "8j", 0.0939, 0.2165, 0.8851]]}}, "values": {"formation_energy_eV_per_atom": -2.321, "energy_above_hull_meV_per_atom": 20, "cohesive_energy_eV_per_atom": 5.1, "band_gap_eV": 3.07, "gap_is_direct": false, "least_direct_gap_eV": 3.44, "density_g_per_cm3": 5.64, "volume_Å3_per_atom": 14.94, "magnetic_order": "none", "formation_energy_with_spin_orbit_eV_per_atom": -2.316, "band_gap_with_spin_orbit_eV": 3.07, "least_direct_gap_with_spin_orbit_eV": 3.44, "dimensions_of_bonding": 3, "is_polar": false, "nearest_neighbours_Å": {"Sn–O": 2.05, "Sr–O": 2.44}, "neighbours": {"Sr": "6 O at 2.44 to 2.65 Å [SrO₆ trigonal prism]", "Sn1": "6 O (4 at 2.07 and 2 at 2.10 Å) [SnO₆ octahedron, angles 82 to 98°]", "Sn2": "6 O (2 at 2.05, 2 at 2.06 and 2 at 2.19 Å) [SnO₆ octahedron, angles 80 to 99°]", "O1": "3 Sn (1 at 2.10 and 2 at 2.19 Å) and 1 Sr at 2.58 Å", "O2": "2 Sn at 2.05 Å (97° apart) and 1 Sr at 2.45 Å", "O3": "2 Sn at 2.06 and 2.07 Å (101° apart) and 2 Sr at 2.44 and 2.65 Å"}, "shortest_distances_of_other_pairs_Å": {"Sn–Sn": 3.08, "Sr–Sn": 3.62, "Sr–Sr": 3.85}, "lowest_mixture_of_other_formulas": [{"formula": "SrSnO3", "space_group": "Pnma", "share_of_atoms": 0.769, "formation_energy_eV_per_atom": -2.482, "structure_is_from": "the Materials Project"}, {"formula": "SnO2", "space_group": "P4_2/mnm", "share_of_atoms": 0.231, "formation_energy_eV_per_atom": -1.869, "structure_is_from": "the Materials Project"}], "energy_above_that_mixture_meV_per_atom": 20}, "notes_on_the_results": {"notes": ["Through its 6 O, Sr shares edges with 2 Sr and 3 Sn, and corners with 7 Sn. Through its 6 O, Sn1 shares edges with 2 Sr and 4 Sn, and corners with 6 Sr. Through its 6 O, Sn2 shares edges with 2 Sr and 4 Sn, and corners with 4 Sr.", "Learned potentials relaxed some other structures of this formula and put them higher, and DFT didn't calculate them. The nearest is in space group P6_3mc, and is estimated to lie about 105 meV per atom higher.", "The relaxed crystal is itself among the listed phases, one built by analogy.", "No moments survive from a start with parallel spins.", "The band gap is indirect, from a point near k = (0.06, 0.52, 0.01) to Γ. The least direct gap lies at Γ. Here k is in the reciprocal axes of the conventional cell."]}, "run_times": {"relaxation_and_ground_state": ["The learned potential PET-MAD, first guess at the structure, which DFT may not use (13 atoms): 12 s on 4 vCPUs (AMD EPYC).", "r²SCAN single point, 3 runs (13 atoms): from 8 s (32 k-points) to 14 s (216 k-points) on 4 vCPUs (AMD EPYC), summing to 32 s.", "r²SCAN relaxation (13 atoms, 48 k-points, 5 steps): 9 s on 4 vCPUs (AMD EPYC).", "r²SCAN single point with band energies (13 atoms, 48 k-points, bands at 117 k-points): 7 s on 16 vCPUs (AMD EPYC).", "r²SCAN single point with band energies, 2 runs (13 atoms, 48 k-points): 7 s (bands at 15 k-points) and 9 s (bands at 20 k-points) on 4 vCPUs (AMD EPYC).", "r²SCAN+SOC single point with band energies (13 atoms, 32 k-points, bands at 12 k-points): 6 s on 16 vCPUs (AMD EPYC).", "Together these used 8.1 vCPU-minutes."]}}